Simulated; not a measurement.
{"formula": "C10H40Mn2N10S6Sn2", "space_group": "P-1", "property": "orbital make-up of the electronic states", "method": {"name": "r²SCAN+rVV10, with Löwdin's projections of the states", "program": "our DFT code", "known_error": "In our tests on 61 crystals, our DFT code and VASP agreed within 0.05 eV on a centre and 1 point on a share nine times in ten, but another choice of orbitals often changes a share by 10 to 60% of itself, and typically moves a centre by 0.1 eV, or by 0.3 for an early metal's d and 0.7 for a metal's p."}, "notes": ["Our DFT code projects the states on free atoms' orbitals, made orthogonal by Löwdin's method, and our own script averages over energy, so counts and shares are approximate.", "A shell's centre is the mean energy of the middle 80% of its filled states, over all its element's atoms, and its marks are the means around their 10% and 90% points. Its count includes its share of the bonds, so a formally empty shell has one too.", "Energies are from the valence-band top, and states are counted down to −12 eV, or −17 for Sn 5s. A shell may have gaps between its marks, so its centre is a mean and needn't be a level. Weight in a distant band can pull a mark far out, and the centre too.", "The shares of the highest filled and the lowest empty state are means over any states that are degenerate with them. Those within 0.3 eV can differ, since a flatter band nearby can outweigh that state.", "The rest of the states lies in shells that aren't named, such as most elements' outer s, or in no orbital, as between the atoms. Most metals' empty p shells aren't projected on, so their neighbours' counts and shares take in part of that weight.", "These states are calculated without spin–orbit coupling, which would split Sn 5p.", "The remaining notes are on the crystal's structure and ground state.", "Without a U, the gap in r²SCAN+rVV10 of a compound with moments on an open d shell can be several times too narrow.", "r²SCAN+rVV10 can choose the wrong magnetic order, or give one to a crystal that really has none."], "caution": "Some of these results are doubtful; see the notes after them.", "structure": {"cell": {"a": 8.962, "b": 9.592, "c": 10.294, "alpha": 115.36, "beta": 94.87, "gamma": 109.19}, "sites": [["N", "2i", 0.0423, 0.336, 0.3612], ["N", "2i", 0.1074, 0.6401, 0.2772], ["N", "2i", 0.2562, 0.218, 0.2011], ["N", "2i", 0.2802, 0.4096, 0.011], ["N", "2i", 0.388, 0.6099, 0.384], ["H", "2i", -0.0094, 0.608, 0.2885], ["H", "2i", 0.0284, 0.1531, 0.4327], ["H", "2i", 0.0354, 0.9261, 0.7622], ["H", "2i", 0.0755, 0.6739, 0.6519], ["H", "2i", 0.105, 0.429, 0.4683], ["H", "2i", 0.1106, 0.6783, 0.198], ["H", "2i", 0.1903, 0.7535, 0.5089], ["H", "2i", 0.2045, 0.1024, 0.1075], ["H", "2i", 0.2403, 0.0804, 0.3198], ["H", "2i", 0.2302, 0.9013, 0.4436], ["H", "2i", 0.2262, 0.4454, 0.9467], ["H", "2i", 0.2589, 0.2864, 0.9437], ["H", "2i", 0.3147, 0.303, 0.4302], ["H", "2i", 0.3793, 0.2615, 0.2108], ["H", "2i", 0.3798, 0.5979, 0.4776], ["H", "2i", 0.4382, 0.8068, 0.3318], ["H", "2i", 0.4819, 0.8775, 0.526], ["H", "2i", 0.4804, 0.6431, 0.1294], ["H", "2i", 0.4923, 0.597, 0.3605], ["H", "2i", 0.4881, 0.5264, 0.8645], ["Mn", "2i", 0.1537, 0.403, 0.193], ["Sn", "2i", 0.3334, 0.8153, 0.9225], ["C", "2i", 0.0544, 0.179, 0.3411], ["C", "2i", 0.2257, 0.1931, 0.3293], ["C", "2i", 0.2265, 0.7769, 0.419], ["C", "2i", 0.3963, 0.7781, 0.4179], ["C", "2i", 0.4583, 0.5102, 0.0627], ["S", "2i", 0.1045, 0.7817, 0.021], ["S", "2i", 0.3032, 0.5759, 0.7014], ["S", "2i", 0.4114, 0.0633, 0.8825]], "relaxed_in": "r²SCAN+rVV10", "starting_structure": "a measured one from the Crystallography Open Database"}, "values": {"filled_shells": {"N 2p": {"electrons_per_atom": 4.0, "centre_eV": -6.42, "lower_mark_eV": -9.5, "upper_mark_eV": -2.8}, "H 1s": {"electrons_per_atom": 0.6, "centre_eV": -7.08, "lower_mark_eV": -10.6, "upper_mark_eV": -4.1}, "Mn 3d": {"electrons_per_atom": 5.2, "centre_eV": -2.04, "lower_mark_eV": -4.1, "upper_mark_eV": 0.0}, "Sn 5s": {"electrons_per_atom": 1.2, "centre_eV": -9.06, "lower_mark_eV": -14.2, "upper_mark_eV": -6.5}, "Sn 5p": {"electrons_per_atom": 1.4, "centre_eV": -3.84, "lower_mark_eV": -4.9, "upper_mark_eV": -2.7}, "C 2p": {"electrons_per_atom": 2.8, "centre_eV": -6.81, "lower_mark_eV": -9.6, "upper_mark_eV": -4.2}, "S 3p": {"electrons_per_atom": 4.8, "centre_eV": -2.51, "lower_mark_eV": -5.1, "upper_mark_eV": -1.5}}, "shares_within_0.3_eV_of_the_valence_band_top_percent": {"Mn 3d": 53, "N 2p": 26, "S 3p": 11, "H 1s": 2, "C 2p": 1, "Sn 5p": 1, "the rest": 6}, "shares_within_0.3_eV_of_the_conduction_band_bottom_percent": {"S 3p": 44, "Sn 5s": 34, "H 1s": 4, "Mn 3d": 2, "Sn 5p": 2, "C 2p": 2, "N 2p": 1, "the rest": 11}, "shares_of_the_highest_filled_state_percent": {"Mn 3d": 55, "N 2p": 32, "S 3p": 3, "H 1s": 2, "C 2p": 2, "the rest": 6}, "shares_of_the_lowest_empty_state_percent": {"S 3p": 45, "Sn 5s": 33, "H 1s": 4, "Mn 3d": 3, "Sn 5p": 3, "C 2p": 2, "N 2p": 1, "the rest": 10}}, "ground_state": {"method": "r²SCAN+rVV10", "program": "our DFT code", "energy_above_hull_meV_per_atom": 64, "magnetic_order": "antiferromagnetic"}, "notes_on_the_results": {"notes": ["What a shell has below the lowest energy that is counted, as in the 2s bands of N, O and F, is left out, so its count can be short. That limit may run through a band here, so the marks and centres of H 1s may depend on it."]}, "run_times": {"this_property": ["Our DFT code, r²SCAN+rVV10 single point with density of states (70 atoms, 36 k-points, 7×7×7 k-mesh for the density of states, spin-polarised): 14 min on 16 vCPUs (AMD EPYC)."]}}